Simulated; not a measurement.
{"film": "amorphous In–Zn oxide (In:Zn = 1:5)", "defect": "one H in an oxygen vacancy", "method": "Plane-wave PAW DFT in VASP 6.6.1, with the potentials In_d, Ga_d_GW, Zn, O and H, at 450 eV, in a periodic amorphous cell of about 72 metal atoms, made self-consistent at the one k-point (¼, ¼, ¼). Each run begins with a rough one in PBEsol, which in a charged cell gives a BRMIX warning, as it starts from neutral atoms. Every run is a single point at a structure that r²SCAN relaxed in our DFT code, in a cell that a learned potential had quenched. A defect's structure is a minimum from a search about one site. It needn't be the lowest there, nor its charge the stable one. The cell has one defect for about 100 O, and a uniform background cancels any charge. Its O are matched to the perfect film's by the least movement, which also names any vacant site, and a distance from the defect is from the nearest of that site and its H. r²SCAN and LAK are meta-GGAs, and HSE06 is a screened hybrid. A quadrupole coupling, as NMR sees it, is C_Q = eQV_zz/h, where V_zz is the largest principal value in size of the electric field gradient at the nucleus, with the atoms at rest and no spin. η is that tensor's asymmetry, from 0 to 1, and near 1 the sign of C_Q means little. Q is 2.85783 for ²H, −25.58 for ¹⁷O, 772 for ¹¹⁵In, 107 for ⁷¹Ga and 122 for ⁶⁷Zn, in mb (Pyykkö, Mol. Phys. 116, 1328, 2018), the last good to 8%. The cores are frozen, so their polarisation is left out. The atoms described are any H, any hydroxyl's O, the nearest metal to any H on metal and, where electrons are trapped, the nearby metal or pair of metals whose spheres gain most s electrons in r²SCAN. Beside an H, those must also match the metals that hold the electrons in our DFT code. If that leaves no O or no metal, the most changed one is added, which is that within 4 Å whose 1s level the defect moves most, up or down. In, Ga and Zn count as bonded to O within 2.65, 2.35 and 2.5 Å, and to H within 2.45, 2.2 and 2.25, and H to O within 1.3.", "film's_making": "The film is modelled by 6 cubic, periodic and stoichiometric cells of 150 atoms, with no surface and no hydrogen of their own. A learned potential cooled each from a melt, at 30 K/ps from 1,900 to 700 K, at no pressure. Most compositions were cooled more slowly, but those like this one then tend to crystallise. 2 more of this film's cells were dropped for beginning to crystallise. r²SCAN relaxed the cells to zero pressure, though a cube keeps a shear stress of about 1 GPa, and aged them: it put a vacancy (neutral, and +2) or a proton at each O, or a hydride beside each metal atom, relaxed, undid that and relaxed again, and kept any form that was over 0.04 eV lower with no O–O or metal–metal bond. A wider search can still find lower ones. A sputtered or ALD film isn't made so, and its structure may differ.", "known_errors": "Against PySCF's r²SCAN with all electrons in 11 small molecules, the gradients at In, Ga and Zn were on average 10 to 12% too small with the usual potentials, and 2 to 4% with semicore ones, which free the next s and p shells. With either they were about 4% too small at O, and 3% too large at H. In four cells of amorphous InGaZnO₄, semicore potentials raised In's by 10%, Ga's by 9% and Zn's by 4%. No value here is corrected for that. In five defects' cells with the usual potentials, a cutoff of 600 eV or four k-points moved an element's in r²SCAN by under 1% on average. No larger cell was tried, and no second code has repeated a film.", "lab_check": "Against seven measured couplings of Zn, Ga and O in crystalline oxides and hydroxides, r²SCAN's median miss was 20%, which misses our bar of 15%, LAK's 20% and HSE06's 18%. r²SCAN's were 20 to 26% too small at three Ga, 43% at the one Zn, and up to 17% too large at three O. With semicore potentials, which we tried afterwards, its median miss was 18%. We found none at In or H, or in a film.", "series": "Quadrupole couplings: single H atoms in oxygen vacancies in amorphous In–Zn oxide (In:Zn = 1:5)", "cell": {"name": "cell 1, site 131", "atoms_with_no_defect": "In12 Zn60 O78", "side_Å": 12.31, "film's_density_g/cm³": 5.92}, "charge": "+1", "hydrogen_is": "H on metal", "metals_about_the_vacant_site_in_the_perfect_film": "Zn4", "atoms_within_4_Å_of_the_defect_or_described_below,_by_their_numbers_in_this_cell,_xyz_in_Å": "the vacant site: 0.32 0.30 -0.31; H 149: 0.00 0.00 0.00; Zn 58: -0.13 -1.62 0.02; Zn 32: -0.77 0.80 1.31; Zn 47: 1.80 1.38 0.23; O 83: 0.04 2.38 0.43; Zn 68: 1.37 1.55 -2.59; O 82: 3.15 -0.13 0.42; O 76: 1.48 -2.49 0.62; O 130: -1.93 -2.11 0.87; O 128: -0.56 -2.57 -1.68; Zn 35: -0.89 -0.99 -2.89; O 80: 0.00 0.72 3.11; O 84: 2.56 2.32 -1.36; Zn 61: -0.80 3.19 -1.13; O 119: 0.87 -0.01 -3.53; O 93: -2.59 1.30 1.83; O 113: -0.20 2.61 -2.86; O 85: -2.27 0.40 -2.75; In 9: 2.63 -1.46 2.05; Zn 31: -3.24 1.25 -1.31; O 97: 2.80 2.31 1.73; Zn 26: 3.94 -1.21 -1.02", "about_this_form": ["A wider search in r²SCAN has since found a lower form at this site and charge.", "The perfect film here is a lower form of the cell, to which the search for this defect led."], "nuclei": [{"nucleus": "²H of atom 149", "is": "an H on metal", "neighbours_(and_how_many_O_each_metal_has)": "Zn at 1.63 Å (3 O), Zn at 1.72 Å (3 O); nearest O at 2.42 and 2.96 Å", "C_Q_MHz": {"r²SCAN": 0.055, "LAK": 0.057, "HSE06": 0.056}, "η": {"r²SCAN": 0.63, "LAK": 0.62, "HSE06": 0.65}}, {"nucleus": "¹⁷O of atom 97", "is": "the most changed O within 4 Å", "neighbours_(and_how_many_O_each_metal_has)": "Zn at 1.98 Å (4 O), Zn at 2.02 Å (4 O), In at 2.18 Å (6 O), In at 2.23 Å (6 O)", "from_the_defect_Å": 3.78, "in_the_perfect_film": "Zn at 2.00 Å (4 O), Zn at 2.00 Å (4 O), In at 2.17 Å (6 O), In at 2.23 Å (6 O)", "moved_from_there_Å": 0.13, "in_the_perfect_film_in_r²SCAN": {"C_Q_MHz": -2.34, "η": 0.44}, "C_Q_MHz": {"r²SCAN": -3.08, "LAK": -2.9, "HSE06": -3.35}, "η": {"r²SCAN": 0.29, "LAK": 0.29, "HSE06": 0.28}}, {"nucleus": "⁶⁷Zn of atom 58", "is": "the nearest metal to an H on metal", "neighbours": "O at 1.92, 2.00 and 2.06 Å; H at 1.63 Å; nearest metal Zn at 2.58 Å", "from_the_defect_Å": 1.63, "in_the_perfect_film": "O at 1.93, 1.93, 2.00 and 2.09 Å; nearest metal Zn at 2.61 Å", "moved_from_there_Å": 0.19, "in_the_perfect_film_in_r²SCAN": {"C_Q_MHz": 17.5, "η": 0.19}, "C_Q_MHz": {"r²SCAN": 17.8, "LAK": 18.2, "HSE06": 18.2}, "η": {"r²SCAN": 0.33, "LAK": 0.32, "HSE06": 0.31}}], "other_atoms_within_4_Å": {"columns": "the atom (and its neighbours), its distance from the defect in Å, C_Q in MHz in the perfect film in r²SCAN, the same here in r²SCAN, LAK and HSE06, and η here in r²SCAN", "rows": ["Zn 32 (3 O and 1 H, was 4 O) 1.72 20.3 14.0 14.3 14.4 0.75", "Zn 47 (4 O) 1.91 17.7 15.4 15.7 15.6 0.94", "O 83 (Zn4) 2.22 1.19 -2.16 -2.07 -2.22 0.69", "Zn 68 (3 O, was 4 O) 2.80 23.9 53.4 54.3 54.2 0.26", "O 82 (InZn3) 2.96 -1.89 -1.57 -1.54 -1.56 0.63", "O 76 (InZn3) 2.96 2.76 2.72 2.56 2.87 0.42", "O 130 (Zn4) 2.99 -2.36 2.37 2.24 2.45 0.89", "O 128 (Zn4) 3.12 2.73 3.39 3.13 3.54 0.40", "Zn 35 (4 O) 3.13 12.9 12.4 12.6 12.9 0.59", "O 80 (InZn3) 3.19 -2.22 -1.74 -1.65 -1.82 0.62", "O 84 (InZn3) 3.20 4.90 6.19 5.80 6.45 0.29", "Zn 61 (4 O) 3.20 -17.8 16.7 17.0 17.0 0.58", "O 119 (Zn4) 3.28 -1.78 1.83 1.75 1.88 0.35", "O 93 (Zn4, was Zn5) 3.43 -1.96 -2.76 -2.66 -2.82 0.94", "O 113 (Zn4) 3.48 2.10 1.31 1.26 1.37 0.39", "O 85 (InZn3) 3.56 -2.61 -2.28 2.17 2.39 0.99", "In 9 (5 O) 3.64 -174 -186 -185 -199 0.73", "Zn 31 (4 O) 3.72 34.1 34.2 35.0 34.7 0.10", "Zn 26 (4 O) 3.99 29.3 24.4 24.9 24.8 0.45"]}, "run_times": ["r²SCAN ground state, with core levels and field gradients, in VASP, 2 runs (150 atoms): 484 to 495 s each on 16 vCPUs (AMD EPYC).", "LAK ground state, with core levels and field gradients, in VASP (150 atoms): 511 s on 16 vCPUs (Intel Xeon).", "HSE06 ground state, with core levels and field gradients, in VASP (150 atoms): 2,633 s on 16 vCPUs (AMD EPYC)."]}